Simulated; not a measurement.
{"film": "amorphous Ga–Zn oxide (Ga:Zn = 2:1)", "defect": "one H in an oxygen vacancy", "method": "Plane-wave PAW DFT in VASP 6.6.1, with the potentials In_d, Ga_d_GW, Zn, O and H, at 450 eV, in a periodic amorphous cell of about 72 metal atoms, made self-consistent at the one k-point (¼, ¼, ¼). Each run begins with a rough one in PBEsol, which in a charged cell gives a BRMIX warning, as it starts from neutral atoms. Every run is a single point at a structure that r²SCAN relaxed in our DFT code, in a cell that a learned potential had quenched. A defect's structure is a minimum from a search about one site. It needn't be the lowest there, nor its charge the stable one. The cell has one defect for about 100 O, and a uniform background cancels any charge. Its O are matched to the perfect film's by the least movement, which also names any vacant site, and a distance from the defect is from the nearest of that site and its H. r²SCAN and LAK are meta-GGAs, and HSE06 is a screened hybrid. A quadrupole coupling, as NMR sees it, is C_Q = eQV_zz/h, where V_zz is the largest principal value in size of the electric field gradient at the nucleus, with the atoms at rest and no spin. η is that tensor's asymmetry, from 0 to 1, and near 1 the sign of C_Q means little. Q is 2.85783 for ²H, −25.58 for ¹⁷O, 772 for ¹¹⁵In, 107 for ⁷¹Ga and 122 for ⁶⁷Zn, in mb (Pyykkö, Mol. Phys. 116, 1328, 2018), the last good to 8%. The cores are frozen, so their polarisation is left out. The atoms described are any H, any hydroxyl's O, the nearest metal to any H on metal and, where electrons are trapped, the nearby metal or pair of metals whose spheres gain most s electrons in r²SCAN. Beside an H, those must also match the metals that hold the electrons in our DFT code. If that leaves no O or no metal, the most changed one is added, which is that within 4 Å whose 1s level the defect moves most, up or down. In, Ga and Zn count as bonded to O within 2.65, 2.35 and 2.5 Å, and to H within 2.45, 2.2 and 2.25, and H to O within 1.3.", "film's_making": "The film is modelled by 8 cubic, periodic and stoichiometric cells of 168 atoms, with no surface and no hydrogen of their own. A learned potential cooled each from a melt, at 10 K/ps from 1,900 to 700 K, at no pressure. r²SCAN relaxed the cells to zero pressure, though a cube keeps a shear stress of about 1 GPa, and aged them: it put a vacancy (neutral, and +2) or a proton at each O, or a hydride beside each metal atom, relaxed, undid that and relaxed again, and kept any form that was over 0.04 eV lower with no O–O or metal–metal bond. A wider search can still find lower ones. A sputtered or ALD film isn't made so, and its structure may differ.", "known_errors": "Against PySCF's r²SCAN with all electrons in 11 small molecules, the gradients at In, Ga and Zn were on average 10 to 12% too small with the usual potentials, and 2 to 4% with semicore ones, which free the next s and p shells. With either they were about 4% too small at O, and 3% too large at H. In four cells of amorphous InGaZnO₄, semicore potentials raised In's by 10%, Ga's by 9% and Zn's by 4%. No value here is corrected for that. In five defects' cells with the usual potentials, a cutoff of 600 eV or four k-points moved an element's in r²SCAN by under 1% on average. No larger cell was tried, and no second code has repeated a film.", "lab_check": "Against seven measured couplings of Zn, Ga and O in crystalline oxides and hydroxides, r²SCAN's median miss was 20%, which misses our bar of 15%, LAK's 20% and HSE06's 18%. r²SCAN's were 20 to 26% too small at three Ga, 43% at the one Zn, and up to 17% too large at three O. With semicore potentials, which we tried afterwards, its median miss was 18%. We found none at In or H, or in a film.", "series": "Quadrupole couplings: single H atoms in oxygen vacancies in amorphous Ga–Zn oxide (Ga:Zn = 2:1)", "cell": {"name": "cell 4, site 160", "atoms_with_no_defect": "Ga48 Zn24 O96", "side_Å": 12.8, "film's_density_g/cm³": 5.08}, "charge": "−1", "hydrogen_is": "H on metal", "metals_about_the_vacant_site_in_the_perfect_film": "Ga2Zn", "atoms_within_4_Å_of_the_defect_or_described_below,_by_their_numbers_in_this_cell,_xyz_in_Å": "the vacant site: -1.79 0.69 2.04; H 167: 0.00 0.00 0.00; Ga 5: -1.36 1.80 1.20; Ga 38: -0.93 0.10 3.10; Zn 64: 1.25 -0.69 0.97; Ga 26: 0.99 1.15 -0.88; O 75: 2.46 0.14 -0.30; O 158: 0.28 2.47 0.37; O 161: -0.28 1.01 -2.33; Zn 52: -4.31 0.27 2.29; O 157: -1.51 -1.69 3.00; O 90: -2.20 -0.99 -1.18; O 149: -2.45 2.01 -0.24; O 142: -1.94 3.46 2.13; O 109: 0.70 -2.49 1.24; O 110: 0.94 0.06 2.79; O 101: -3.76 -0.09 4.07; O 122: -4.57 2.01 1.59; O 97: -1.06 0.17 5.02; O 79: -4.20 -1.39 1.39; Ga 29: -1.84 1.93 -1.91; Ga 19: -1.39 -1.98 -2.42; O 166: 0.45 -2.05 -2.75; Ga 23: -3.80 3.55 2.27; Zn 53: -3.21 -1.97 3.91; Ga 33: -3.15 -1.94 0.00; Ga 15: -0.64 3.84 3.46; O 146: 1.94 2.45 -1.92; Ga 28: -0.86 -3.04 2.00; O 127: -1.14 2.97 4.96; O 115: 1.06 3.28 3.10", "about_this_form": ["A wider search in r²SCAN has since found a lower form at this site and charge.", "Its H is bonded as at charge +1, and metals nearby trap the two further electrons. Except in Ga-rich films with no In, such forms nearly always lie over their site's form at +1 in HSE06, even with the Fermi level at the conduction edge."], "nuclei": [{"nucleus": "²H of atom 167", "is": "an H on metal", "neighbours_(and_how_many_O_each_metal_has)": "Zn at 1.73 Å (3 O), Ga at 1.76 Å (4 O); nearest O at 2.48 and 2.51 Å", "C_Q_MHz": {"r²SCAN": -0.035, "LAK": -0.036, "HSE06": -0.036}, "η": {"r²SCAN": 0.8, "LAK": 0.81, "HSE06": 0.8}}, {"nucleus": "¹⁷O of atom 75", "is": "the most changed O within 4 Å", "neighbours_(and_how_many_O_each_metal_has)": "Ga at 1.86 Å (5 O), Ga at 1.87 Å (4 O), Zn at 1.94 Å (3 O)", "from_the_defect_Å": 2.48, "in_the_perfect_film": "Ga at 1.81 Å (4 O), Zn at 1.88 Å (4 O), Ga at 1.95 Å (5 O)", "moved_from_there_Å": 0.23, "in_the_perfect_film_in_r²SCAN": {"C_Q_MHz": 6.35, "η": 0.33}, "C_Q_MHz": {"r²SCAN": 5.06, "LAK": 4.67, "HSE06": 5.26}, "η": {"r²SCAN": 0.59, "LAK": 0.61, "HSE06": 0.61}}, {"nucleus": "⁶⁷Zn of atom 64", "is": "the nearest metal to an H on metal", "neighbours": "O at 1.90, 1.94 and 1.99 Å; H at 1.73 Å; nearest metal Ga at 2.63 Å", "from_the_defect_Å": 1.73, "in_the_perfect_film": "O at 1.88, 1.90, 2.01 and 2.14 Å; nearest metal Ga at 2.83 Å", "moved_from_there_Å": 0.44, "in_the_perfect_film_in_r²SCAN": {"C_Q_MHz": 29.8, "η": 0.85}, "C_Q_MHz": {"r²SCAN": -19.6, "LAK": -19.7, "HSE06": -20.2}, "η": {"r²SCAN": 0.74, "LAK": 0.72, "HSE06": 0.69}}, {"nucleus": "⁷¹Ga of atom 38", "is": "a metal with a share of the trapped electrons", "neighbours": "O at 1.88, 1.90 and 1.93 Å; nearest metal Ga at 2.59 Å", "from_the_defect_Å": 1.49, "in_the_perfect_film": "O at 1.83, 1.84, 1.85 and 1.87 Å; nearest metal Zn at 3.08 Å", "moved_from_there_Å": 0.41, "s_electrons_gained_in_r²SCAN": 0.09, "in_the_perfect_film_in_r²SCAN": {"C_Q_MHz": 11.2, "η": 0.5}, "C_Q_MHz": {"r²SCAN": -18.7, "LAK": -20.0, "HSE06": -19.4}, "η": {"r²SCAN": 0.54, "LAK": 0.51, "HSE06": 0.53}}, {"nucleus": "⁷¹Ga of atom 5", "is": "a metal with a share of the trapped electrons", "neighbours": "O at 1.81, 1.96 and 1.99 Å; nearest metal Ga at 2.59 Å", "from_the_defect_Å": 1.46, "in_the_perfect_film": "O at 1.79, 1.82, 1.89 and 1.90 Å; nearest metal Ga at 3.06 Å", "moved_from_there_Å": 0.41, "s_electrons_gained_in_r²SCAN": 0.08, "in_the_perfect_film_in_r²SCAN": {"C_Q_MHz": -23.5, "η": 0.23}, "C_Q_MHz": {"r²SCAN": -30.9, "LAK": -32.3, "HSE06": -32.3}, "η": {"r²SCAN": 0.34, "LAK": 0.34, "HSE06": 0.34}}], "other_atoms_within_4_Å": {"columns": "the atom (and its neighbours), its distance from the defect in Å, C_Q in MHz in the perfect film in r²SCAN, the same here in r²SCAN, LAK and HSE06, and η here in r²SCAN", "rows": ["Ga 26 (4 O and 1 H, was 4 O) 1.76 -17.5 17.1 17.3 17.8 0.30", "O 158 (Ga3) 2.51 5.99 4.85 4.51 5.06 0.25", "O 161 (Ga2Zn) 2.56 5.31 5.03 4.79 5.11 0.17", "Zn 52 (3 O, was 4 O) 2.57 17.1 51.3 52.3 51.9 0.13", "O 157 (Ga2Zn) 2.58 5.45 5.59 5.20 5.78 0.66", "O 90 (Ga2) 2.69 4.92 -5.24 -4.97 -5.41 0.91", "O 149 (Ga2) 2.71 4.45 -5.37 -5.02 -5.60 0.74", "O 142 (Ga3) 2.78 4.88 4.97 -4.74 5.14 0.99", "O 109 (Ga2Zn) 2.87 4.87 4.96 4.56 5.18 0.30", "O 110 (Ga2Zn) 2.90 5.22 5.22 4.84 5.41 0.86", "O 101 (GaZn2) 2.94 5.20 4.66 4.41 4.79 0.76", "O 122 (Ga2Zn) 3.12 6.25 6.69 6.34 6.85 0.25", "O 97 (Ga3) 3.12 6.18 6.09 5.68 6.31 0.34", "O 79 (GaZn2) 3.25 5.44 5.52 5.26 5.64 0.54", "Ga 29 (4 O) 3.28 18.2 -20.2 -20.3 -21.3 0.98", "Ga 19 (4 O) 3.42 -20.0 -21.1 -20.9 -22.0 0.62", "O 166 (Ga2Zn) 3.46 5.23 5.20 4.88 5.38 0.49", "Ga 23 (4 O) 3.51 9.9 9.1 9.1 9.4 0.19", "Zn 53 (4 O) 3.55 8.8 7.5 7.7 7.9 0.68", "Ga 33 (4 O) 3.59 -31.1 -30.0 -29.9 -31.3 0.88", "Ga 15 (4 O) 3.64 17.2 12.7 12.6 13.1 0.74", "O 146 (Ga2Zn) 3.67 4.00 4.26 4.03 4.39 0.23", "Ga 28 (4 O) 3.74 11.6 12.7 12.7 13.2 0.80", "O 127 (Ga2Zn) 3.77 5.24 5.19 4.79 5.40 0.33", "O 115 (Ga2Zn) 4.00 6.06 5.98 5.55 6.16 0.39"]}, "run_times": ["r²SCAN ground state, with core levels and field gradients, in VASP, 2 runs (168 atoms): 367 to 762 s each on 16 vCPUs (AMD EPYC, Intel Xeon).", "LAK ground state, with core levels and field gradients, in VASP (168 atoms): 670 s on 16 vCPUs (AMD EPYC).", "HSE06 ground state, with core levels and field gradients, in VASP (168 atoms): 3,236 s on 16 vCPUs (AMD EPYC)."]}